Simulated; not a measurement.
{"formula": "In2SnO5", "space_group": "Pnma", "property": "phonon spectrum", "method": {"name": "harmonic phonons by finite displacements in r²SCAN", "program": "The DFT code for the forces and phonopy 4.13 for the interpolation, with our own scripts for the force constants and sums", "known_error": "In our tests of r²SCAN on insulators without moments, the highest optical frequency at Γ, without any longitudinal shift, was typically 1.3% from the measured one (91 crystals) and the entropy at 298 K 1.2% (62), with nine in ten within about 6 and 4%, but one soft polar mode was 30% too low."}, "notes": ["The force constants are from frozen waves at 8 distinct wavevectors, on a superlattice that is at least 7 Å across.", "The LO–TO splitting is from Born charges and ε∞ found by perturbation theory with r²SCAN.", "On a superlattice under 10 Å across the displacements may be off by 5% or more, since it has few of the long waves on which they rest.", "The sums over the modes are given whether or not the crystal survives to each temperature, and leave out anharmonicity and thermal expansion.", "An instability between the calculated wavevectors could be missed, as could a weak one to a uniform strain.", "The Debye temperature is that of a Debye spectrum with the same mean frequency, and can lie far from the usual one, which rests on the sound waves.", "The dispersion's lines are in the reciprocal axes of the conventional cell, and run from Γ up to the wave that doubles the primitive cell. A point with * is interpolated, which is least sure for the lowest branches, and can make a real mode imaginary. At ζ = 0 the longitudinal modes have their shift for that direction. On a superlattice under 10 Å across, a low mode with * can be off by half or more, as one was in our test of HfVGe. Only the lowest and the highest modes are listed, and … stands for the rest.", "Wavevectors q are in the reciprocal axes of the conventional cell.", "The values leave out spin–orbit coupling.", "The remaining notes are on the crystal's structure and ground state.", "The gap of an oxide of Zn, Cd, In or tetravalent Sn in r²SCAN is often half the real one."], "structure": {"cell": {"a": 7.239, "b": 3.675, "c": 15.129}, "sites": [["In", "4c", 0.0914, 0.25, 0.092], ["In", "4c", 0.1479, 0.25, 0.7395], ["Sn", "4c", 0.1214, 0.25, 0.4269], ["O", "4c", 0.3033, 0.25, 0.3273], ["O", "4c", 0.3568, 0.25, 0.5078], ["O", "4c", 0.3862, 0.25, 0.1528], ["O", "4c", 0.4101, 0.25, 0.6838], ["O", "4c", 0.4263, 0.25, 0.9588]], "relaxed_in": "r²SCAN", "starting_structure": "a calculated one from the Alexandria database"}, "values": {"has_imaginary_modes": false, "highest_frequency_cm-1": 953, "optical_frequencies_at_gamma_cm-1": [41, 55, 66, 67, 80, 91, 93, 94, 103, 106, 110, 112, 116, 116, 116, 117, 123, 127, 128, 135, 141, 143, 144, 144, 156, 169, 171, 174, 175, 197, 211, 212, 216, 216, 217, 219, 225, 233, 239, 249, 253, 262, 272, 296, 298, 309, 315, 317, 319, 320, 322, 330, 330, 339, 344, 357, 359, 360, 366, 377, 395, 399, 405, 405, 407, 413, 413, 442, 450, 481, 486, 495, 508, 511, 536, 537, 552, 565, 567, 572, 595, 614, 629, 639, 639, 673, 679, 686, 697, 855, 855, 953, 953], "frequencies_at_zone_boundary_cm-1": {"q = (0, 0, 1/2)": [28, 28, 31, 31, 64, 64, 77, 77, 86, 86, 91, 91, 94, 94, 116, 116, 120, 120, 121, 121, 133, 133, 138, 138, 147, 147, 164, 164, 166, 166, 175, 175, 208, 208, 210, 210, 222, 222, 225, 225, 240, 240, 250, 250, 264, 264, 300, 300, 312, 312, 317, 317, 325, 325, 335, 335, 349, 349, 360, 360, 374, 374, 386, 386, 405, 405, 410, 410, 412, 412, 461, 461, 499, 499, 506, 506, 522, 522, 548, 548, 570, 570, 595, 595, 627, 627, 639, 639, 676, 676, 696, 696, 855, 855, 953, 953], "q = (1/2, 1/2, 1/2)": [52, 52, 52, 52, 102, 102, 102, 102, 108, 108, 108, 108, 119, 119, 119, 119, 129, 129, 129, 129, 152, 152, 152, 152, 157, 157, 157, 157, 202, 202, 202, 202, 211, 211, 211, 211, 226, 226, 226, 226, 231, 231, 231, 231, 299, 299, 299, 299, 329, 329, 329, 329, 355, 355, 355, 355, 373, 373, 373, 373, 411, 411, 411, 411, 428, 428, 428, 428, 444, 444, 444, 444, 473, 473, 473, 473, 524, 524, 524, 524, 546, 546, 546, 546, 627, 627, 627, 627, 640, 640, 640, 640, 906, 906, 906, 906], "q = (1/2, 1/2, 0)": [55, 55, 55, 55, 102, 102, 102, 102, 109, 109, 109, 109, 122, 122, 122, 122, 126, 126, 126, 126, 152, 152, 152, 152, 157, 157, 157, 157, 202, 202, 202, 202, 211, 211, 211, 211, 225, 225, 225, 225, 232, 232, 232, 232, 300, 300, 300, 300, 327, 327, 327, 327, 361, 361, 361, 361, 367, 367, 367, 367, 412, 412, 412, 412, 429, 429, 429, 429, 444, 444, 444, 444, 473, 473, 473, 473, 524, 524, 524, 524, 546, 546, 546, 546, 627, 627, 627, 627, 640, 640, 640, 640, 906, 906, 906, 906], "q = (1/2, 0, 0)": [66, 66, 70, 70, 76, 76, 77, 77, 82, 82, 96, 96, 107, 107, 110, 110, 122, 122, 125, 125, 133, 133, 135, 135, 151, 151, 164, 164, 175, 175, 175, 175, 196, 196, 202, 202, 215, 215, 230, 230, 237, 237, 247, 247, 267, 267, 289, 289, 312, 312, 330, 330, 336, 336, 337, 337, 347, 347, 369, 369, 377, 377, 381, 381, 402, 402, 409, 409, 416, 416, 439, 439, 472, 472, 515, 515, 546, 546, 562, 562, 572, 572, 578, 578, 618, 618, 643, 643, 691, 691, 695, 695, 855, 855, 953, 953], "q = (1/2, 0, 1/2)": [68, 68, 72, 72, 72, 72, 74, 74, 93, 93, 101, 101, 102, 102, 102, 102, 123, 123, 128, 128, 129, 129, 146, 146, 147, 147, 164, 164, 171, 171, 175, 175, 198, 198, 200, 200, 218, 218, 230, 230, 234, 234, 247, 247, 268, 268, 294, 294, 312, 312, 329, 329, 332, 332, 336, 336, 344, 344, 368, 368, 381, 381, 388, 388, 392, 392, 409, 409, 416, 416, 443, 443, 468, 468, 516, 516, 550, 550, 557, 557, 574, 574, 578, 578, 620, 620, 640, 640, 691, 691, 694, 694, 855, 855, 953, 953], "q = (0, 1/2, 1/2)": [72, 72, 83, 83, 95, 95, 98, 98, 114, 114, 115, 115, 122, 122, 125, 125, 138, 138, 143, 143, 146, 146, 148, 148, 162, 162, 177, 177, 180, 180, 189, 189, 191, 191, 230, 230, 234, 234, 236, 236, 255, 255, 268, 268, 279, 279, 296, 296, 325, 325, 337, 337, 345, 345, 352, 352, 357, 357, 367, 367, 388, 388, 404, 404, 431, 431, 442, 442, 448, 448, 464, 464, 474, 474, 477, 477, 506, 506, 535, 535, 542, 542, 550, 550, 619, 619, 629, 629, 637, 637, 644, 644, 905, 905, 907, 907], "q = (0, 1/2, 0)": [75, 75, 80, 80, 96, 96, 102, 102, 112, 112, 117, 117, 120, 120, 127, 127, 138, 138, 139, 139, 150, 150, 154, 154, 158, 158, 166, 166, 186, 186, 190, 190, 195, 195, 222, 222, 236, 236, 243, 243, 253, 253, 260, 260, 281, 281, 301, 301, 322, 322, 336, 336, 346, 346, 352, 352, 362, 362, 364, 364, 390, 390, 396, 396, 437, 437, 442, 442, 448, 448, 464, 464, 474, 474, 475, 475, 504, 504, 538, 538, 543, 543, 546, 546, 619, 619, 629, 629, 637, 637, 644, 644, 905, 905, 907, 907]}, "dispersion_cm-1": {"(ζ, 0, 0)": {"ζ = 0": [0, 0, 0, 41, 55, 66, 67, 80, 91, 93, 94, 103, 106, 110, 112, 116, 116, 116, "…", 679, 686, 697, 855, 855, 953, 953], "ζ = 1/4*": [32, 40, 66, 67, 68, 70, 74, 80, 86, 91, 91, 97, 104, 107, 111, "…", 688, 688, 697, 855, 855, 953, 953], "ζ = 1/2": [66, 66, 70, 70, 76, 76, 77, 77, 82, 82, 96, 96, 107, 107, 110, 110, 122, 122, 125, 125, 133, 133, 135, 135, 151, 151, 164, 164, 175, 175, "…", 643, 643, 691, 691, 695, 695, 855, 855, 953, 953]}, "(0, ζ, 0)": {"ζ = 0": [0, 0, 0, 41, 55, 66, 67, 80, 91, 93, 94, 105, 106, 110, 112, 116, 116, 116, "…", 686, 697, 855, 895, 953, 953], "ζ = 1/4*": [62, 62, 63, 72, 80, 83, 86, 92, 96, 100, 106, 112, 115, 118, 120, "…", 669, 892, 900, 935, 937], "ζ = 1/2": [75, 75, 80, 80, 96, 96, 102, 102, 112, 112, 117, 117, 120, 120, 127, 127, 138, 138, 139, 139, 150, 150, 154, 154, 158, 158, 166, 166, 186, 186, "…", 629, 629, 637, 637, 644, 644, 905, 905, 907, 907]}, "(0, 0, ζ)": {"ζ = 0": [0, 0, 0, 41, 55, 67, 67, 80, 91, 93, 94, 103, 106, 110, 114, 116, 116, 116, "…", 679, 694, 697, 855, 855, 953, 953], "ζ = 1/4*": [15, 15, 32, 38, 45, 70, 76, 83, 85, 90, 93, 94, 100, 103, 115, "…", 678, 694, 697, 855, 855, 953, 953], "ζ = 1/2": [28, 28, 31, 31, 64, 64, 77, 77, 86, 86, 91, 91, 94, 94, 116, 116, 120, 120, 121, 121, 133, 133, 138, 138, 147, 147, 164, 164, 166, 166, "…", 639, 639, 676, 676, 696, 696, 855, 855, 953, 953]}}, "density_of_states": {"bin_width_cm-1": 50, "percent_of_modes": [1, 9, 14, 11, 9, 6, 8, 8, 7, 5, 6, 3, 5, 3, 0, 0, 0, 2, 2, 0]}, "mean_frequency_cm-1": 334, "mean_frequency_by_element_cm-1": {"In": 152, "Sn": 222, "O": 429}, "debye_temperature_of_the_mean_frequency_K": 640, "widest_gap_cm-1": 158, "branch_groups": [{"branches": 92, "range_cm-1": [0, 697], "kinetic_energy_percent": {"O": 61, "In": 26, "Sn": 13}}, {"branches": 4, "range_cm-1": [855, 953], "kinetic_energy_percent": {"O": 95}}], "zero_point_energy_meV_per_atom": 62.1, "vibrational_free_energy_meV_per_atom": {"50 K": 62, "100 K": 60, "200 K": 49, "298 K": 30, "600 K": -63, "1000 K": -244}, "vibrational_entropy_J_per_K_mol_atoms": {"50 K": 1.7, "100 K": 6.0, "200 K": 14.6, "298 K": 21.8, "600 K": 36.9, "1000 K": 49.1}, "isochoric_heat_capacity_J_per_K_mol_atoms": {"50 K": 3.7, "100 K": 9.0, "200 K": 16.0, "298 K": 19.6, "600 K": 23.3, "1000 K": 24.3}, "isochoric_specific_heat_at_298_K_J_per_g_K": 0.366, "mean_on_site_force_constant_N_per_m": {"In": 205, "Sn": 498, "O": 210}, "rms_displacement_along_one_axis_at_298_K_Å": {"In": 0.075, "Sn": 0.06, "O": 0.093}, "rms_displacement_along_one_axis_at_0_K_Å": {"In": 0.035, "Sn": 0.03, "O": 0.058}, "rms_displacement_by_axis_at_298_K_Å": {"In": {"a": 0.073, "b": 0.074, "c": 0.077}, "Sn": {"a": 0.062, "b": 0.052, "c": 0.066}, "O": {"a": 0.099, "b": 0.086, "c": 0.094}}}, "ground_state": {"method": "r²SCAN", "program": "dft", "energy_above_hull_meV_per_atom": 77, "magnetic_order": "none"}, "notes_on_the_results": {"notes": ["The optical frequencies at Γ are without the shift of the longitudinal modes, which takes none above the highest.", "The zone's boundary is listed only where a wave doubles the cell. The softest mode there has 55% of its kinetic energy on In, 24% on Sn and 21% on O, and moves the atoms mostly along a."]}, "run_times": {"this_property": ["r²SCAN single point, 130 runs: from 17 s (32 atoms, 96 k-points) to 2.9 min (64 atoms, 48 k-points) on 16 vCPUs, summing to 2.7 h.", "r²SCAN DFPT permittivity and Born charges with their ground state (32 atoms, 36 k-points, further k-points of its own for the field's response): 3.2 min on 16 vCPUs (Intel Xeon).", "phonopy, phonon spectrum and thermal properties from given force constants (32 atoms): 6 s on 4 vCPUs (AMD EPYC).", "phonopy, phonon density of states from given force constants (32 atoms): 3 s on 4 vCPUs (AMD EPYC).", "phonopy, phonon dispersion from given force constants (32 atoms): 2 s on 4 vCPUs (AMD EPYC).", "Together these used 43 vCPU-hours."]}}